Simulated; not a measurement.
{"formula": "Ni2MnSn", "space_group": "Fm-3m", "property": "relaxed structure and ground state", "method": {"name": "BLYP", "program": "dft", "in_general": "The crystal is relaxed with density functional theory in a plane-wave PAW code, using BLYP, a GGA functional, with spin. DFT starts from a learned potential's guess (PET-MAD or PET-OMat) where that lies near the starting structure, and from the starting structure too where the guess goes far. A few collinear magnetic orders are tried wherever a moment survives, and the relaxation keeps the starting symmetry unless such an order lowers it. All this is at 0 K, for perfectly ordered crystals, without zero-point energy, spin–orbit coupling, a Hubbard U or long-range dispersion forces."}, "values": {"volume_Å3_per_atom": 14.63, "density_g_per_cm3": 8.26, "formation_energy_eV_per_atom": -0.029, "band_gap_eV": 0.0, "magnetic_order": "ferromagnetic", "net_spin_moment_μB_per_formula_unit": 4.09, "largest_atomic_spin_moment_μB": 3.58}, "structure": {"cell": {"a": 6.163}, "sites": [["Ni", "8c", 0.25, 0.25, 0.25], ["Mn", "4a", 0, 0, 0], ["Sn", "4b", 0.5, 0.5, 0.5]], "relaxed_in": "BLYP", "starting_structure": "a measured one from the Crystallography Open Database", "before_relaxation": {"space_group": "Fm-3m", "cell": {"a": 6.06}, "sites": [["Ni", "8c", 0.25, 0.25, 0.25], ["Mn", "4a", 0, 0, 0], ["Sn", "4b", 0.5, 0.5, 0.5]]}}, "measured": ["Measured at an unlisted temperature: a = 6.060 Å (Physica Status Solidi, Sectio A: Applied Research 76, K117, 1983; COD 1537755). The relaxed volume is 5.2% larger."], "notes_on_the_results": {"notes": ["Relaxed Ni₂MnSn: space group Fm-3m, 4 atoms in the primitive cell, 14.63 Å³ per atom, 8.26 g/cm³", "Neighbours: Ni has 4 Sn at 2.67 Å, 4 Mn at 2.67 Å and 6 Ni at 3.08 Å. Mn has 8 Ni at 2.67 Å and 6 Sn at 3.08 Å. Sn has 8 Ni at 2.67 Å and 6 Mn at 3.08 Å.", "Formation energy: −0.029 eV per atom, from ferromagnetic fcc Ni (space group Fm-3m), α-Mn (space group I-43m, taken as ferrimagnetic, unlike the real metal) and grey Sn (space group Fd-3m).", "Magnetism: ferromagnetic, with a net moment of 4.09 μB per formula unit (μ₀M = 0.814 T). The moments within atomic spheres, whose radii are about 0.4 of each atom's shortest bond and so grow with it, are Ni 0.23, Mn 3.58 μB.", "This is the lowest state found from five collinear starts. On the structure relaxed from parallel spins, rougher runs with fewer k-points give the states these energies in meV per Mn, by the share of Mn–Mn pairs that are opposed: parallel, 0; 1/4 at 4.36 Å and half at 6.16 Å, +45; 2/3 at 4.36 Å and 1/3 at 6.16 Å, +52; half at 4.36 Å and all at 6.16 Å, +61. With each relaxed and with the full k-points, the best other state of short period lies 59 meV per Mn higher. An order that turns over less often, as with two layers up and two down, or unevenly, as with one spin in four, lies closer to parallel spins, at +45 meV per Mn in the rougher runs, but isn't counted as the best other state. The list leaves out further states, from +86 up.", "Band gap (BLYP): none, so it is a metal. The density of states at the Fermi level, averaged over about 0.1 eV, is 0.67 per eV per atom. Its spin polarisation is 27%, in favour of the minority spin."]}, "run_times": {"this_calculation": ["BLYP single point, 7 runs (spin-polarised): from 2 s (4 atoms, 6×6×6 k-mesh) to 10 s (16 atoms, 128 k-points, light settings) on 4 vCPUs (AMD EPYC), summing to 41 s.", "BLYP relaxation, 2 runs (4 atoms, spin-polarised): 4 s (9×9×9 k-mesh, 5 steps) and 8 s (15×15×15 k-mesh, 4 steps) on 4 vCPUs (AMD EPYC).", "BLYP relaxation (8 atoms, 864 k-points, spin-polarised, 5 steps): 10 s on 16 vCPUs (Intel Xeon).", "BLYP single point with band energies (4 atoms, 15×15×15 k-mesh, bands at 132 k-points, spin-polarised): 8 s on 4 vCPUs (AMD EPYC).", "Together these used 6.7 vCPU-minutes."]}}